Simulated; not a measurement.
{"property": "how strain changes a hop's barrier", "host": "germanium", "formula": "Ge", "defect": "an interstitial In", "symbol": "In_i", "method": "Plane-wave PAW DFT, in a supercell of 256 sites with one k-point away from Γ, Gaussian smearing of 0.01 eV and no symmetry, at 0 K and without vibrations, dispersion or spin–orbit coupling. The starts are the lowest form and the highest saddle of the lowest path for long-range travel that a search with elastic bands had found in r²SCAN, without strain and with an older build. r²SCAN relaxed the atoms to 0.005 eV/Å without strain, and to 0.01 at each strain of the series. The saddle, to twice those forces, came from a minimum-mode search that tested its curvature and order once but not its ends, and was mostly followed by relaxations across that mode and our own Newton steps along it. HSE06 and PBEsol each moved the atoms again, without strain. Each method has its own lattice and elastic constants, and its cutoff's middle is 450 eV in r²SCAN, 390 eV in HSE06 and 390 eV in PBEsol. Each relaxed cell was searched for lower electronic states. A strained one starts from the unstrained structure and magnetic order, so another form may come lower under strain. Dipoles come from the stress less the perfect supercell's, averaged over the defect's own symmetry. Charged formation energies have Kumagai and Oba's correction, with r²SCAN's static permittivity and its slope in the strain. Their dipoles take the band edge's own slope, in place of the program's estimated offset. A barrier is a plain difference of energies.", "known_error": "This kind missed its check against measurements. The main methods missed five measured migration volumes, all small, by 93% of their mean size on average. Only one was in a host with a gap, germanium, where r²SCAN has the right sign but over twice the size. No saddle's anisotropy was checked. A migration volume can depend on the supercell's size, mostly in oxides and Ge. In r²SCAN a larger supercell changed 13 of 77 migration volumes by over 10% and 0.5 Å³, with a median of 19% among those. Ten of them were among the 32 in oxides, and two among the five in Ge.", "definitions": "Strain and stress are positive in tension. The conventional cell's a lies along x and its b in the plane of x and y, and tensors are listed as xx, yy, zz, yz, xz and xy. The elastic dipole is minus the formation energy's slope in the strain, with the atoms' chemical potentials fixed. The relaxation volume is that energy's slope in the pressure, where 1 Å³ is 6.24 meV/GPa. It's the crystal's change of volume at a fixed number of sites. An atom's listed neighbours are only its nearest, and may leave out bonds that are over about a tenth longer. A charged defect's values depend on where its electrons go, and have the Fermi level tied to the valence band's top unless they name the conduction band. Where a strain splits either edge, dipoles and slopes take its mean. Germanium's gap and conduction edge are taken at L, as in the real crystal, though a method can put Γ lower. The barrier is the saddle's energy over the lowest form's, which needn't lie beside it, and leaves out the defect's formation. The migration dipole is the saddle's less the mean over the lowest form's orientations, and a positive migration volume means that pressure raises the barrier. Under biaxial strain the crystal is a film on the named plane with a free face, and under uniaxial stress a bar along the named direction with free sides, both by linear elasticity. Slopes are for the printed orientation under each equivalent plane or direction. The series takes at each sign the one that lowers the energy most, as if the defect could turn, and does so for the form and the saddle separately, so it gives the easiest copy of this hop, which needn't be enough for long-range travel. The barrier's slopes hold only while a strain splits the lowest form's orientations by less than kT.", "notes": ["In this host relaxation volumes, and the slopes that follow from them, depend on the supercell's size. In r²SCAN a larger supercell changed 9 of 13 tested states' relaxation volumes in this host by 12 to 36%.", "In its lowest form the added In has taken a site of Ge, and the atom between the sites is the Ge that it ousted.", "Another form lay within 0.15 eV of the lowest, and could fall below it under strain.", "Another path's top lay within 0.15 eV of this saddle, and could come lower under strain.", "This charge needn't be the stable one at a given Fermi level."], "host_crystal": {"space_group": "Fd-3m", "a_b_c_Å": {"r²SCAN": [5.676, 5.676, 5.676], "HSE06": [5.686, 5.686, 5.686], "PBEsol": [5.676, 5.676, 5.676]}, "volume_per_atom_Å3": {"r²SCAN": 22.86, "HSE06": 22.98, "PBEsol": 22.85}, "bulk_modulus_GPa": {"r²SCAN": 72, "HSE06": 72, "PBEsol": 68}, "elastic_constants_in_r²SCAN_GPa": {"C11": 127, "C12": 44, "C44": 67}, "band_gap_eV": {"r²SCAN": 0.43, "HSE06": 0.74, "PBEsol": 0.09}, "gap_under_pressure_meV_per_GPa": {"r²SCAN": 46.5, "HSE06": 50.6, "PBEsol": 44.1}}, "lowest_form": {"charge": 1, "net_spin_μB": 0, "structure_in_r²SCAN": {"point_group_within_0.04_Å": "3m", "in_words": "One In has 2 Ge at 2.49 to 2.57 Å and 3 Ge at 2.77 to 2.78 Å, and lies 0.45 Å from a site of Ge, which in the perfect crystal has 4 neighbours at a mean 2.46 Å. One Ge lies between the sites, with 1 In at 2.57 Å and 6 Ge at 2.74 to 2.75 Å. The host's other largest moves are Ge by 0.49 Å.", "nearest_atoms_Å": ["Ge 0.74 0.74 0.74", "In -0.74 -0.74 -0.74", "Ge -2.18 -2.18 -2.18", "Ge 1.02 1.02 -1.97", "Ge 1.02 -1.97 1.02", "Ge -0.52 2.47 2.47", "Ge -1.97 1.02 1.02", "Ge 2.47 2.47 -0.52", "Ge 2.47 -0.52 2.47"]}, "Bader_charges_and_volumes_in_r²SCAN": "In +0.40 e and 24.4 Å³; Ge +0.18 e and 18.1 Å³", "elastic_dipole_eV": {"r²SCAN": [13.8, 13.8, 13.8, 2.1, 2.1, 2.1], "HSE06": [13.6, 13.6, 13.6, 2.1, 2.1, 2.1], "PBEsol": [12.5, 12.5, 12.5, 1.7, 1.7, 1.7]}, "relaxation_volume_Å3": {"r²SCAN": 30.8, "HSE06": 30.1, "PBEsol": 29.4}, "relaxation_volume_with_the_Fermi_level_at_the_conduction_band_Å3": {"r²SCAN": 38.3, "HSE06": 38.2, "PBEsol": 36.5}}, "saddle": {"charge": 1, "net_spin_μB": 0, "structure_in_r²SCAN": {"point_group_within_0.04_Å": "m", "in_words": "One In has 3 Ge at 2.50 to 2.59 Å and 2 Ge at 2.93 Å, and lies 0.43 Å from a site of Ge, which in the perfect crystal has 4 neighbours at a mean 2.46 Å. One Ge lies between the sites, with 2 Ge at 2.49 Å, 1 In at 2.57 Å and 3 Ge at 2.67 to 2.71 Å. The host's other largest moves are Ge by 0.41 Å.", "nearest_atoms_Å": ["Ge 0.35 1.19 -0.35", "In -0.35 -1.19 0.35", "Ge -1.87 0.66 -1.35", "Ge 1.35 0.66 1.87", "Ge -1.88 -2.45 1.88", "Ge 1.31 -2.29 -1.31", "Ge 2.76 2.16 0.28", "Ge -0.28 2.16 -2.76", "Ge 1.25 3.58 -1.25"]}, "Bader_charges_and_volumes_in_r²SCAN": "In +0.38 e and 24.8 Å³; Ge +0.10 e and 19.3 Å³", "elastic_dipole_eV": {"r²SCAN": [16.3, 16.7, 16.3, -3.6, 1.4, 3.6], "HSE06": [16.2, 16.7, 16.2, -4.2, 1.7, 4.2], "PBEsol": [15.0, 15.0, 15.0, -3.7, 2.1, 3.7]}, "relaxation_volume_Å3": {"r²SCAN": 36.7, "HSE06": 36.3, "PBEsol": 35.3}, "relaxation_volume_with_the_Fermi_level_at_the_conduction_band_Å3": {"r²SCAN": 44.1, "HSE06": 44.4, "PBEsol": 42.4}}, "hop": {"largest_moves_between_its_ends": "Ge by (-1.2, 1.4, 1.2) Å", "barrier_eV": {"r²SCAN": 1.21, "HSE06": 1.31, "PBEsol": 1.17}, "migration_dipole_eV": {"r²SCAN": [2.5, 2.9, 2.5, -3.6, 1.4, 3.6], "HSE06": [2.6, 3.1, 2.6, -4.2, 1.7, 4.2], "PBEsol": [2.5, 2.5, 2.5, -3.7, 2.1, 3.7]}, "migration_volume_Å3": {"r²SCAN": 5.9, "HSE06": 6.2, "PBEsol": 5.9}, "slopes_of_the_barrier": {"meV_per_%_of_biaxial_strain": {"(0 0 1), (1 0 0)": {"r²SCAN": -37, "HSE06": -39, "PBEsol": -29}, "(0 1 0)": {"r²SCAN": -30, "HSE06": -31, "PBEsol": -28}}, "meV_per_%_of_strain_under_uniaxial_stress": {"[1 1 0], [0 1 -1]": {"r²SCAN": -54, "HSE06": -63, "PBEsol": -52}, "[1 -1 0], [0 1 1]": {"r²SCAN": 18, "HSE06": 24, "PBEsol": 24}, "[1 0 -1]": {"r²SCAN": 0, "HSE06": 2, "PBEsol": 8}, "[1 0 1]": {"r²SCAN": -29, "HSE06": -32, "PBEsol": -35}}}, "classical_rates_with_an_assumed_prefactor_of_1e13_per_s": {"at_400_°C": {"log10_of_hops_per_s": {"r²SCAN": 3.9, "HSE06": 3.2, "PBEsol": 4.2}, "factor_at_1_GPa_of_pressure": {"r²SCAN": 0.53, "HSE06": 0.51, "PBEsol": 0.53}, "range_of_the_methods_in_decades": 1.1}}}, "agreement_of_the_methods": "Each of the defect's volumes and slopes has 3 methods. Of the 11 that aren't close to zero, they differ on the sign of 1 (the uniaxial slope for the barrier on [1 0 -1]), and their range is a median 9% of the largest size.", "series_in_r²SCAN": {"hydrostatic_pressure": {"volume_change_%": [-1.5, 0.0, 1.5], "pressure_GPa": [1.12, 0.0, -1.04], "lowest_form": {"mean_distance_from_In_to_its_5_nearest_Ge_Å": [2.667, 2.678, 2.688]}, "saddle": {"mean_distance_from_In_to_its_3_nearest_Ge_Å": [2.548, 2.557, 2.566]}, "barrier_eV": [1.253, 1.213, 1.174]}, "biaxial_strain_on_(0 0 1)_unless_another_is_named": {"strain_%": [-2.0, -1.0, 0.0, 1.0, 2.0], "stress_GPa": [-3.03, -1.46, 0.0, 1.35, 2.52], "volume_change_per_unit_strain": 1.3, "lowest_form": {"mean_distance_from_In_to_its_5_nearest_Ge_Å": [2.661, 2.669, 2.678, 2.687, 2.696]}, "saddle": {"plane": ["(0 1 0)", "(0 1 0)", null, "(0 0 1)", "(0 0 1)"], "mean_distance_from_In_to_its_3_nearest_Ge_Å": [2.543, 2.549, 2.557, 2.564, 2.573]}, "barrier_eV": [1.252, 1.238, 1.213, 1.173, 1.123]}, "uniaxial_stress_along_[1 1 0]_unless_another_is_named": {"strain_%": [-1.0, 0.0, 1.0], "stress_GPa": [-1.42, 0.0, 1.34], "volume_change_per_unit_strain": 0.64, "lowest_form": {"direction": ["[1 -1 0]", null, "[1 1 0]"], "mean_distance_from_In_to_its_5_nearest_Ge_Å": [2.678, 2.678, 2.685]}, "saddle": {"direction": ["[1 -1 0]", null, "[1 1 0]"], "mean_distance_from_In_to_its_3_nearest_Ge_Å": [2.555, 2.557, 2.562]}, "barrier_eV": [1.213, 1.213, 1.179]}}, "run_times": ["r²SCAN relaxation and search for lower states of the perfect supercell, in the DFT code (256 atoms): 252 s on 32 vCPUs (AMD EPYC).", "r²SCAN relaxation and search for lower states, in the DFT code (257 atoms): 414 s on 32 vCPUs (Intel Xeon).", "r²SCAN relaxations and searches for lower states under strain of the perfect supercell, in the DFT code, 5 runs (256 atoms): 372 to 763 s each on 32 vCPUs (AMD EPYC).", "r²SCAN relaxations and searches for lower states under strain, in the DFT code (257 atoms): 2,770 s on 32 vCPUs (AMD EPYC).", "r²SCAN saddle search and search for lower states, in the DFT code (257 atoms): 3,625 s on 32 vCPUs (AMD EPYC).", "r²SCAN saddle searches and searches for lower states under strain, in the DFT code (257 atoms): 6,963 s on 32 vCPUs (AMD EPYC).", "HSE06 relaxation and search for lower states of the perfect supercell, in the DFT code (256 atoms): 84 s on one H200.", "HSE06 relaxation and search for lower states, in the DFT code (257 atoms): 88 s on one H200.", "HSE06 saddle search and search for lower states, in the DFT code (257 atoms): 214 s on one H200.", "PBEsol relaxation and search for lower states of the perfect supercell, in the DFT code (256 atoms): 150 s on 32 vCPUs (AMD EPYC).", "PBEsol relaxation and search for lower states, in the DFT code (257 atoms): 341 s on 32 vCPUs (AMD EPYC).", "PBEsol saddle search and search for lower states, in the DFT code (257 atoms): 648 s on 32 vCPUs (AMD EPYC)."]}